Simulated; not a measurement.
{"formula": "Ti2NbAu", "space_group": "P4/mmm", "property": "plasma frequency and Fermi velocity", "method": {"name": "r²SCAN", "program": "The DFT code and BoltzTraP2 26.3.1", "known_error": "In our tests on 28 metals, its plasma frequencies missed the measured ones by 13% in the median and were mostly too high, most of all in the magnets Fe and FeSn, at 1.7 and 2.6 times the measured."}, "notes": ["BoltzTraP2 interpolated the bands from 264 irreducible k-points. The sums over the Fermi surface are at 300 K, without spin–orbit coupling. The plasma frequency is Drude's, unscreened. All electrons are taken to have one mean free path λ, which isn't calculated. Correlations that make electrons heavier are left out."], "caution": "The crystal's structure or ground state is in some doubt; see the notes after the results.", "values": {"plasma_frequency_eV": 5.02, "rms_fermi_velocity_1e5_m_per_s": 4.08, "resistivity_times_mean_free_path_1e-16_ohm_m2": 8.43, "lowest_plasma_frequency_eV": 4.06, "highest_plasma_frequency_eV": 5.44, "resistivity_times_mean_free_path_along_best_axis_1e-16_ohm_m2": 7.25, "resistivity_times_mean_free_path_along_worst_axis_1e-16_ohm_m2": 12.5}, "structure": {"cell": {"a": 3.271, "c": 6.352}, "sites": [["Ti", "2g", 0, 0, 0.2419], ["Nb", "1c", 0.5, 0.5, 0], ["Au", "1d", 0.5, 0.5, 0.5]], "relaxed_in": "r²SCAN", "starting_structure": "a calculated one from the Alexandria database"}, "ground_state": {"method": "r²SCAN", "program": "dft", "energy_above_hull_meV_per_atom": 54, "magnetic_order": "none"}, "notes_on_the_results": {"notes": ["The plasma frequency is 5.44 eV in the ab plane and 4.06 along c, with a root mean square of 5.02. On their own k-mesh, these sums have 0.99 states per eV and atom at the Fermi level.", "The resistivity times λ is 7.25 × 10⁻¹⁶ Ω m² in the ab plane and 12.5 along c, with a harmonic mean of 8.43.", "The remaining notes are on the crystal's structure and ground state.", "The crystal lies 54 meV per atom above another structure of this formula, one from our own calculations in space group Ama2."]}, "run_times": {"this_property": ["r²SCAN single point with band energies, 3 runs (4 atoms, 648 k-points): from 4 s (bands at 108 k-points) to 10 s (bands at 320 k-points) on 4 vCPUs (AMD EPYC), summing to 23 s.", "BoltzTraP2, band interpolation and Boltzmann transport, 2 runs (4 atoms, 5 bands): 5 s (108 irreducible k-points) and 5 s (264 irreducible k-points) on 4 vCPUs (AMD EPYC).", "Together these used 2.2 vCPU-minutes."]}}